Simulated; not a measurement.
{"formula": "Lu(SeO3)Cl", "space_group": "Pnma", "property": "band gap", "method": {"name": "HSE06, without phonons or spin–orbit coupling, but for the values that name the coupling", "program": "dft"}, "notes": ["HSE06's band edges were sought on its k-mesh, at points where the ground state's bands lie at or near their edges, and where its own levels pointed to a narrower gap. So a place that symmetry doesn't fix is usually taken from those bands, and is only rough.", "Coordinates of k are in the reciprocal axes of the conventional cell."], "values": {"band_gap_eV": 6.0, "gap_type": "indirect", "valence_top_at": "zone-boundary point k = (0.5, 0, 0)", "conduction_bottom_at": "near k = (0, 0.26, 0.17)", "least_direct_gap_eV": 6.08, "least_direct_gap_at": "near k = (0.41, 0.28, 0.04)", "band_gap_with_spin_orbit_eV": 5.97}, "structure": {"cell": {"a": 7.217, "b": 6.826, "c": 8.655}, "sites": [["Lu", "4c", 0.1006, 0.25, 0.0395], ["Se", "4c", 0.2103, 0.25, 0.6345], ["Cl", "4c", 0.4314, 0.25, 0.1863], ["O", "4c", 0.2514, 0.25, 0.8247], ["O", "8d", 0.139, 0.5716, 0.0696]], "relaxed_in": "r²SCAN", "starting_structure": "a calculated one from the Materials Project"}, "ground_state": {"method": "r²SCAN", "program": "dft", "energy_above_hull_meV_per_atom": 0, "band_gap_eV": 4.93, "magnetic_order": "none"}, "notes_on_the_results": {"notes": ["The gap with spin–orbit coupling is HSE06's, less the 0.03 eV that the coupling takes from the gap in r²SCAN on this structure."], "on_the_method": {"known_error": "In our tests on crystals other than halides to which it gave 4 to 6 eV, HSE06 missed 14 measured band gaps by 0.4 eV on average, nearly always too narrow, and 28 edges of absorption by as much, either way."}}, "run_times": {"this_property": ["HSE06 single point with band energies (24 atoms, 3×3×3 k-mesh, bands at 9 k-points): 63 s on 16 vCPUs (AMD EPYC).", "r²SCAN+SOC single point with band energies (24 atoms, 24 k-points, with a search for the band edges over many further k-points): 38 s on 16 vCPUs (AMD EPYC).", "Together these used 27 vCPU-minutes.", "Of these, the runs added for a study of the band edges with spin–orbit coupling (methods run: r²SCAN+SOC) used 10 vCPU-minutes.", "A calculation may also rest on runs that weren't added for it."]}}